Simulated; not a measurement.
{"film": "MoSi2", "face": "tetragonal MoSi₂(110)", "precursor": "Mo(PF3)6", "co_reactants": ["SiH3CH3"], "about": "A calculated cycle of thermal atomic layer deposition (ALD), in growth on one face of the film itself, so it says nothing of nucleation on another material. Its values are calculated, and use a measurement only where they say so. The precursor and the process may never have been tried, and volatility wasn't calculated. * marks an adsorbed species, (g) a gas and (s) a solid. Formulas show which atoms are joined, and no multiple bonds.", "caveat": "In rev-vdW-DF2's tests of this slab with Cl, CO and an adatom, a finer k-mesh than the energies' moved an energy of adsorption by up to 0.005 eV (0.2%), a wider cell (where the site was the same) by 0.007 eV (0.3%), and more held layers by 0.04 eV (2.1%), where the percentages are of those energies' mean size. The film is taken to be this form of the crystal, though it may grow in another, or be amorphous.", "series": ["Thermal ALD on tetragonal MoSi₂(110) with SiH3CH3, in which the metal's precursor changes", "Thermal ALD on tetragonal MoSi₂(110) from Mo(PF3)6, in which the co-reactant changes", "Thermal ALD from Mo(PF3)6 and SiH3CH3, in which the film or its face changes"], "conditions": "Mo(PF3)6 at 10 Pa for 2 s, then SiH3CH3 at 100 Pa for 10 s, each followed by 5 s in vacuum.", "method": {"slab": "The slab was cut from the crystal at rev-vdW-DF2's lattice (a = 3.215, c = 7.867 Å), and is 6.8 Å thick, with its lowest 50% of atoms held and Mo and Si outermost. In rev-vdW-DF2 its surface energy is 8% above that of the lowest face that was tried, (112), at chemical potentials midway between those of the film's equilibria with its two neighbouring solids.", "dft": "Plane-wave PAW DFT in our DFT code. Each adsorbed fragment and each step was calculated alone on a slab about 11 to 14 Å wide. Learned potentials proposed poses and paths, and rev-vdW-DF2 gave the structures and the adsorbates' harmonic vibrations. r²SCAN+rVV10, optB88-vdW and RPBE are single points on those. optB88-vdW is close kin to rev-vdW-DF2, so their agreement shows little. RPBE has no dispersion, and can leave a molecule unbound on those structures, which acts as a false barrier to its landing, so its kinetics means little for bulky precursors.", "network": "The steps were listed by rule: the loss of each ligand, the scissions of small fragments, chosen transfers of H and of ligands, and the ways to volatile products. A step outside that list may be faster. A metal complex or silane that any of our cycles doses is taken only in the pose in which it lands, even where a step makes it on the face. Some have a form that is lower by 0.2 to about 2 eV, so such a step can be far too slow. No step here joins C* to C2*, which can matter. ", "rates": "Harmonic transition-state theory, on the adsorbates' own modes less a saddle's lowest, with those under 50 cm⁻¹ raised to that, and ideal gases with their full entropy. There's no tunnelling, and equivalent paths count once. Diffusion and a molecule's landing in its adsorbed state are assumed to have no barrier. An atom joins or leaves a solid, with no barrier, as a bare adatom. On a flat face a lone one usually lies well above the solid, so the last ligand may leave more easily at a real step or island. A metal atom can also do so with one of the face's O, as at a kink, and in a further run with one halogen. Either can give etching, which may or may not be real. Where DFT's layers of a compound film's own elements, or of Al or Zn, gather into islands, atoms also pass straight between those and the solids, which can speed etching as well as growth, though a step's values are a lone adatom's. Other atoms first have to leave theirs.", "simulation": "Our own mean-field rate equations, with 15 sites a nm² and nothing fitted to measurements, ran from the clean face for up to 100 cycles. Residues can go on building up for thousands, so even a growth that isn't marked as still changing may later fall, or stop. By-products never return, one with a metal, Si or B but no C or H leaves no faster than its vapour pressure in that functional allows (where it isn't also a reactant, and the calculated solids and 100 Pa of O2 can make it up; RPBE's is often many powers of ten above the others', and can give false etching), and the face keeps its structure. In a cycle, residues stay on top and block the face, and a solid that their chemical potentials favour is only noted. The precursor was also run by itself, on the steps that all its cycles on this face share, and once more with its metal's carbides, nitrides, oxides and phosphides free to grow and one atomic layer of the film within reach. Any carbon of its own can also become graphite, with no barrier, in a third such run, and in no other. In those three its own O, and its N except on a nitride, are crowded as its other fragments are. No other solid has a surface of its own, so the model can miss the growth of an oxide that ends a real window. The cycles ended sooner only where they repeated exactly, or were very slow to integrate. Any others are marked as still changing if their deposit varied by over 5% plus 0.005 atoms a nm² in the last 30, unless they swing. A swing's mean can depend on the time steps. The metal and each calculated compound of the film's two elements can grow, with no barrier to nucleation or to mixing, though a bare metal atom reaches a compound only through its pure solid, and one atomic layer of the earlier film can react in each cycle, or in the whole of a reactant's run by itself. Many windows rest on that depth. Si or B that nothing takes up stays adsorbed, so its dose limits itself by assumption. Bare foreign adatoms that are under 1e-20 a site name no solid, unless the face also holds islands of them, or bare carbon chains.", "crowding": "A fragment's binding weakens as in DFT's layers of it, or of one with the same two or more atoms other than H, and steeply beyond the densest, which a small cell can make too sharp for a large ligand. Any other, and NH3, is raised by the layer's spreading pressure times its van der Waals footprint, and if it's volatile by at most its binding. Any attraction in DFT's layers is left out, unless single atoms gather into islands. A gas with a calculated vapour pressure counts as volatile above 1e-4 Pa, a sharp switch that can itself start or stop the growth. Only this cycle's own layers lend their curves, so another cycle on this face may crowd the same fragment differently. A molecule that may lie on top of the layer takes almost no room, so one that evaporates slowly can pile up past a layer. A metal complex's saddle is raised as its reactants are, and any other by the mean of its two sides. There are no hydrogen bonds between unlike species, so NH3 and H2O are hindered too much. In 5678 of our rev-vdW-DF2 calculations of a fragment or a saddle in a layer of another, made after this rule was chosen, the mean rise was 0.52 eV, and 0.80 eV by this rule, whose mean error was 0.50 eV (77% of the rises' mean size). 40% of those layers were of O, CO, Cl or F, and 75% on pure metals. A full layer can jam, since a step's products need their whole size in it, which can give a false lack of growth. Growth can be very sensitive to those sizes: making one residue 7% smaller cut one cycle's a hundredfold, and giving fragments that differ only in H their own sizes, in place of one, moved some onsets by over 200 K, in several functionals alike. The model also assumes that H crowds only H, that bare metal atoms crowd only each other, that a co-reactant's own O, N, halogen, Si, B, Al or Zn species crowd only each other (but for O beside a halide or oxide precursor), and that all the rest crowd each other. In DFT's layers those groups do crowd each other. The assumption stands in for a real layer's defects and for reactions on top of it, so the groups' amounts can add up to more than a real face holds. One further run has a single group."}, "checks_against_measurements": ["This model missed our pass mark against published processes (70% of each outcome right, and temperatures within 50 K, better than guessing their median and 75% in order). So did an earlier version, whose cases guided its changes. It ran at its own doses, on flat faces, and is fitted to no case, but wasn't built blind to any. Growth counted, self-limited or not, at any temperature that the paper tried, unless one foreign solid stayed favoured. The figures are rev-vdW-DF2's. Its new cases are too few for a pass. Of 6 processes that grew the metal, it grew it in 3, but all of those are just old cases with one more dose. In 6 that grew an oxide or a nitride, it grew no metal, but nothing else either. For 7 precursors, its temperatures of decomposition were a mean 219 K from the published ones (42% of the absolute temperature; +162 K with its sign), or 120 K (23%; +40 K) if their carbon can become graphite, against 85 K for guessing their median. Many of the published ones are only upper bounds, and one is disputed. On the old cases, which are no test of the changes, it grew the metal in 19 of the 24 that did (RPBE in 4, and rev-vdW-DF2 in 2 if every adsorbate crowds every other), and wrongly in 3 of the 11 that didn't. It was off by 78 K (16%; +58 K) in 18 lowest reported temperatures of growth, against 47 K for guessing, and by 267 K (50%; +255 K) in 8 of decomposition, or 126 K (24%; +37 K) with graphite, against 86 K. Temperatures outside 50 to 650 °C count as those ends, and without graphite 9 of the 15 precursors didn't decompose below 650 °C. Most of the processes that grew the metal burn the ligands of Ru, Rh or Ir, and none confirms the model's growth from a chloride, or of a silicide or an aluminide.", "The model also missed our pass mark on published processes for Co, Cu, Ni, Pt, W and four nitrides, with no silicide or aluminide among them. They were listed beforehand, but the model was then changed after runs on closely related cycles, and a few weren't calculated. In rev-vdW-DF2 it grew the metal in 13 of 15 that did (7 if every adsorbate crowds every other, and 4 in RPBE), though two of those were only a Cu precursor's own decomposition. The count stayed at 13 until more of nitrogen's steps were added, which made it 14, but that came after these results had been seen, so the gain is no test. It grew the metal in just 2 of 12 more that had been set aside as poorer tests. It grew a conducting nitride in 2 of 10 that did, and only from 450 °C. Of 28 that gave an oxide, another nitride or nothing, it wrongly grew the conductor in 11 (4 with that crowding), and nothing in 14. With O₂ or O₃ as the only co-reactant, all 12 processes of Co, Cu, Ni and W really gave oxides, but it gave the metal in 7. It was off by a mean 122 K (23% of the absolute temperature; +89 K with its sign) in 11 lowest reported temperatures of growth, most of all on the nitrides, against 79 K for guessing their median. In 11 temperatures of decomposition, many only bounds and none on Cu or Ni, it was off by 264 K (51%; +264 K), or 135 K (26%; +84 K) with graphite, against 66 K. Those figures count as 650 °C the 2 that didn't grow below that, and the 7 that didn't decompose (1 with graphite).", "Against the tabulated enthalpies of 26 whole reactions of 12 precursors (halides, carbonyls and RuO₄), for each molecule of precursor, the mean absolute error was 1.57 eV (47% of the mean size) in rev-vdW-DF2, 1.59 (47%) in r²SCAN+rVV10, 1.94 (57%) in optB88-vdW and 1.76 (52%) in RPBE. Every one was too far uphill in every method, so the methods' spread doesn't show this error. VASP repeated three of them in all but RPBE, and was a further 0.05 to 0.36 eV uphill (2% to 13% of the error). In rev-vdW-DF2, 93 differences between them of over 0.3 eV (5.1 on average) were 15% off, and 95% had the right sign. So rev-vdW-DF2 missed our pass mark (0.5 eV and 15%). For 3 that burn two precursors' ligands, the mean absolute error was 5.53 eV (8.9% of the mean size) in rev-vdW-DF2, 4.46 (7.1%) in r²SCAN+rVV10, 5.67 (9.1%) in optB88-vdW and 4.88 (7.8%) in RPBE. So rev-vdW-DF2 missed our pass mark (the same).", "Against 15 barriers of small molecules on Ru, Rh, Ir and NiAl, derived from measurements (three are those of functionals that match molecular beams, one of them RPBE), the mean absolute error was 0.41 eV (46% of the mean size) in rev-vdW-DF2, 0.50 (55%) in r²SCAN+rVV10, 0.35 (39%) in optB88-vdW and 0.16 (18%) in RPBE. On average rev-vdW-DF2 put the 7 from the gas 0.56 eV (77%) too low, the 5 splittings on the surface 0.29 eV (31%) too low and the 3 recombinations 0.28 eV (22%) too high. In rev-vdW-DF2, 29 differences between them of over 0.2 eV (0.87 on average) were 58% off, and 86% had the right sign. So rev-vdW-DF2 missed our pass mark (0.2 eV and 25%, with differences under 50% off and 85% right in sign). RPBE met it. Trends between faces are barely tested. No measured case had a halogen, a precursor or a large ligand, or was on Mo or a silicide.", "Against 9 binding energies of H, O and small molecules on Ru, Rh and Ir, derived from measurements, the mean absolute error was 0.33 eV (29% of the mean size) in rev-vdW-DF2, 0.49 (43%) in r²SCAN+rVV10, 0.33 (29%) in optB88-vdW and 0.29 (25%) in RPBE. In rev-vdW-DF2, all of them were too strong. RPBE's error is mostly that of NH₃ and two alkanes, which it binds too weakly or not at all. In rev-vdW-DF2, 7 differences between them of over 0.2 eV (0.61 on average) were 25% off, and 100% had the right sign. So rev-vdW-DF2 missed our pass mark (0.2 eV and 25%, with differences under 50% off and 85% right in sign). Trends between faces are barely tested. No measured case had a halogen, a precursor or a large ligand, or was on Mo or a compound."], "this_network": {"fragments": 57, "steps": {"with a saddle": 68, "with no saddle on their lowest proposed path": 5, "with an estimated top": 3, "dropped, since a fragment of theirs falls apart by itself": 1}, "layers": 14}, "how_steps_are_given": "Each functional's list is the reaction energy and the barrier (electronic, in eV), and log10 of the rate constant per second at 200, 300 and 400 °C. All are for the bare face, and count from reactants that lie apart, so crowding changes them. A rate is the constant times each reactant's coverage, and a landing's is for one site at its dose's pressure. The bonds and the prefactor are rev-vdW-DF2's, and the prefactor goes with the electronic barrier at 300 °C. The lists of fastest steps rank only scissions, chosen transfers and desorption, and not additions or most other reverse steps, which may be faster.", "cycle": {"simulation": "rev-vdW-DF2's at 400 °C", "outcome": "no growth of MoSi2, with solid C favoured", "route": "A closed route for one unit of film, which doesn't run at any useful rate. It's pieced together from the commonest steps in any of that simulation's cycles, with a preference for taking up a co-reactant and for ordinary by-products.", "net": {"reaction": "Mo(PF3)6(g) + 2 SiH3CH3(g) → MoSi2(s) + 6 PF3(g) + C2H4(g) + 4 H2(g)", "electronic energy, and free energy at 200, 300 and 400 °C with each gas at 1 bar, in eV": {"rev-vdW-DF2": [3.11, -3.08, -4.22, -5.35], "r²SCAN+rVV10": [4.63, -1.57, -2.7, -3.83], "optB88-vdW": [3.61, -2.58, -3.72, -4.85], "RPBE": [2.23, -3.97, -5.1, -6.23]}, "agreement": "The functionals agree on the sign at 300 °C, where they differ by up to 2.40 eV, or 61% of its mean size.", "by_other_methods": {"about": "Enthalpy at 298 K, partly from measurement. The gases and the solid's free atoms are in each method, in Gaussians, with rev-vdW-DF2's vibrations. The atoms condense by their elements' measured enthalpies of sublimation (CRC Handbook, 2000), and a compound forms from its elements in rev-vdW-DF2. It has no spin–orbit coupling, whose lowering of a heavy atom would put deposition further downhill. No rate or simulation uses it. Against the tabulated enthalpies of 12 reductions of gaseous halides and oxides by H₂, the mean absolute error was 0.46 eV (20% of the mean size) in ωB97M-V, 0.55 (23%) in ωB97M(2) and 0.35 (15%) in CCSD(T). So ωB97M-V missed our pass mark (0.5 eV and 15%). On the 26 reactions by which the slabs' methods were checked, the mean absolute error was 0.72 eV (21% of the mean size) in ωB97M-V, 0.85 (25%) in ωB97M(2) and 0.32 (9.4%) in CCSD(T). On the 3 that burn ligands, the mean absolute error was 1.68 eV (2.7% of the mean size) in ωB97M-V, 1.68 (2.7%) in ωB97M(2) and 0.32 (2.1%) in CCSD(T) (on the 1 that gave a value). No scored case had Rh or Ir.", "enthalpy_at_25_°C_eV": {"ωB97M-V": 2.33, "ωB97M(2)": 3.02}}}, "doses": [{"dose": "Mo(PF3)6", "sum": "Mo(PF3)6(g) + 2 Si* → MoSi2(s) + 6 PF3(g)", "steps": [{"step": "Mo(PF3)6(g) → Mo(PF3)6*", "rev-vdW-DF2": [-0.57, 0.0, 3.5, 3.4, 2.9], "r²SCAN+rVV10": [-0.77, 0.0, 3.5, 3.5, 3.4], "optB88-vdW": [-0.79, 0.0, 3.5, 3.5, 3.4], "RPBE": [0.43, 0.43, -6.4, -5.4, -4.6]}, {"step": "Mo(PF3)6* → Mo(PF3)5* + PF3*", "note": "Its top isn't a converged saddle, but is held where a learned potential's was.", "rev-vdW-DF2": [-1.54, 1.24, 0.4, 2.6, 4.2], "r²SCAN+rVV10": [-1.57, 1.41, -1.4, 1.1, 2.9], "optB88-vdW": [-1.5, 1.15, 1.3, 3.4, 4.9], "RPBE": [-0.16, 1.6, -3.4, -0.5, 1.5], "log10_prefactor": 13.5}, {"step": "Mo(PF3)5* → Mo(PF3)4* + PF3*", "note": "Its top isn't a converged saddle, but is held where a learned potential's was.", "rev-vdW-DF2": [-2.15, 0.1, 11.7, 11.8, 11.9], "r²SCAN+rVV10": [-2.23, 0.22, 10.3, 10.7, 10.9], "optB88-vdW": [-1.95, 0.16, 11.0, 11.3, 11.4], "RPBE": [-1.95, 0.47, 7.7, 8.5, 9.1], "log10_prefactor": 12.6}, {"step": "Mo(PF3)4* → Mo(PF3)3* + PF3*", "note": "Its lowest proposed path had no saddle. Any further barrier is the height of a pose on that path over the lowest one.", "rev-vdW-DF2": [-1.22, 0.32, 10.5, 11.2, 11.6], "r²SCAN+rVV10": [-1.09, 0.37, 10.0, 10.7, 11.2], "optB88-vdW": [-1.18, 0.33, 10.4, 11.0, 11.5], "RPBE": [-1.37, 0.43, 9.2, 10.1, 10.7], "log10_prefactor": 13.9}, {"step": "Mo(PF3)3* → Mo(PF3)2* + PF3*", "note": "Its lowest proposed path only rose, with no saddle, so the barrier is a lower bound for that path.", "rev-vdW-DF2": [0.14, 0.14, 11.5, 11.7, 11.8], "r²SCAN+rVV10": [0.24, 0.24, 10.9, 11.5, 11.7], "optB88-vdW": [0.12, 0.13, 11.3, 11.5, 11.7], "RPBE": [-0.04, 0.03, 12.4, 12.5, 12.5], "log10_prefactor": 13.0}, {"step": "Mo(PF3)2* → Mo(PF3)* + PF3*", "note": "Its lowest proposed path had no saddle. Any further barrier is the height of a pose on that path over the lowest one.", "rev-vdW-DF2": [-0.29, 0.13, 11.9, 12.2, 12.4], "r²SCAN+rVV10": [-0.28, 0.15, 11.7, 12.0, 12.3], "optB88-vdW": [-0.21, 0.17, 11.5, 11.9, 12.2], "RPBE": [-0.21, 0.08, 12.4, 12.7, 12.8], "log10_prefactor": 13.3}, {"step": "Mo(PF3)* → Mo* + PF3*", "rev-vdW-DF2": [0.06, 0.19, 10.5, 10.9, 11.1], "r²SCAN+rVV10": [0.13, 0.18, 10.6, 11.0, 11.2], "optB88-vdW": [0.05, 0.18, 10.6, 10.9, 11.2], "RPBE": [-0.02, 0.07, 11.8, 11.9, 12.0], "bonds_at_the_saddle": "Mo–F 3.83 Å", "log10_prefactor": 12.5}, {"step": "PF3* → PF3(g)", "times": "6", "rev-vdW-DF2": [1.75, 1.75, -1.3, 1.8, 3.9], "r²SCAN+rVV10": [2.0, 2.0, -3.9, -0.4, 2.1], "optB88-vdW": [1.74, 1.74, -1.1, 1.9, 4.0], "RPBE": [1.16, 1.16, 5.1, 7.0, 8.4], "log10_prefactor": 17.2}, {"step": "Mo* → Mo(s)", "reaction_energy_eV": {"rev-vdW-DF2": -1.89, "r²SCAN+rVV10": -2.04, "optB88-vdW": -1.8, "RPBE": -1.8}}, {"step": "1/2 Mo(s) + Si* → 1/2 MoSi2(s)", "times": "2", "reaction_energy_eV": {"rev-vdW-DF2": -0.36, "r²SCAN+rVV10": -0.43, "optB88-vdW": -0.25, "RPBE": -0.44}}]}, {"dose": "SiH3CH3", "sum": "2 SiH3CH3(g) → C2H4(g) + 4 H2(g) + 2 Si*", "steps": [{"step": "SiH3CH3(g) → SiH3CH3*", "times": "2", "rev-vdW-DF2": [-1.36, 0.0, 5.1, 5.0, 5.0], "r²SCAN+rVV10": [-1.48, 0.0, 5.1, 5.0, 5.0], "optB88-vdW": [-1.22, 0.0, 5.1, 5.0, 5.0], "RPBE": [-0.53, 0.0, 5.1, 5.0, 5.0]}, {"step": "SiH3CH3* → SiH2CH3* + H*", "times": "2", "rev-vdW-DF2": [0.03, 0.03, 12.7, 12.7, 12.8], "r²SCAN+rVV10": [0.13, 0.13, 11.6, 12.0, 12.3], "optB88-vdW": [-0.03, 0.01, 12.7, 12.7, 12.8], "RPBE": [-0.01, 0.02, 12.6, 12.7, 12.7], "bonds_at_the_saddle": "Si–H 2.31 Å", "log10_prefactor": 13.0}, {"step": "SiH2CH3* → SiHCH3* + H*", "times": "2", "rev-vdW-DF2": [-0.3, 0.24, 11.0, 11.4, 11.6], "r²SCAN+rVV10": [-0.38, 0.2, 11.4, 11.7, 11.9], "optB88-vdW": [-0.24, 0.28, 10.5, 11.0, 11.3], "RPBE": [-0.26, 0.29, 10.5, 10.9, 11.3], "bonds_at_the_saddle": "Si–H 2.77 Å", "log10_prefactor": 13.5}, {"step": "SiHCH3* → SiCH3* + H*", "times": "2", "note": "Its lowest proposed path had no saddle. Any further barrier is the height of a pose on that path over the lowest one.", "rev-vdW-DF2": [0.13, 0.13, 13.0, 13.1, 13.1], "r²SCAN+rVV10": [0.18, 0.18, 12.5, 12.9, 13.1], "optB88-vdW": [0.12, 0.12, 13.0, 13.1, 13.1], "RPBE": [0.14, 0.14, 12.9, 13.1, 13.1], "log10_prefactor": 14.3}, {"step": "SiCH3* → CH3* + Si*", "times": "2", "rev-vdW-DF2": [0.42, 1.05, 1.3, 3.2, 4.5], "r²SCAN+rVV10": [0.52, 1.22, -0.6, 1.7, 3.2], "optB88-vdW": [0.42, 1.06, 1.2, 3.1, 4.5], "RPBE": [0.72, 1.28, -1.1, 1.2, 2.8], "bonds_at_the_saddle": "C–Si 2.33 Å", "log10_prefactor": 12.4}, {"step": "CH3* → CH2* + H*", "times": "2", "rev-vdW-DF2": [-0.06, 0.48, 9.0, 9.7, 10.2], "r²SCAN+rVV10": [-0.09, 0.56, 8.1, 9.0, 9.6], "optB88-vdW": [-0.01, 0.51, 8.7, 9.5, 10.0], "RPBE": [0.07, 0.54, 8.3, 9.2, 9.8], "bonds_at_the_saddle": "C–H 1.72 Å", "log10_prefactor": 13.9}, {"step": "2 CH2* → C2H4*", "rev-vdW-DF2": [-0.04, 1.45, -2.7, 0.2, 2.2], "r²SCAN+rVV10": [-0.01, 1.68, -5.2, -1.9, 0.5], "optB88-vdW": [-0.06, 1.39, -2.0, 0.7, 2.7], "RPBE": [-0.04, 1.38, -1.9, 0.8, 2.7], "bonds_at_the_saddle": "C–C 2.26 Å", "log10_prefactor": 12.9}, {"step": "C2H4* → C2H4(g)", "rev-vdW-DF2": [1.25, 1.25, 4.3, 6.6, 8.2], "r²SCAN+rVV10": [1.44, 1.44, 2.3, 4.9, 6.8], "optB88-vdW": [1.14, 1.14, 5.4, 7.5, 9.0], "RPBE": [0.36, 0.36, 13.0, 13.1, 13.1], "log10_prefactor": 17.6}, {"step": "2 H* → H2*", "times": "4", "rev-vdW-DF2": [-0.14, 0.15, 11.0, 11.3, 11.5], "r²SCAN+rVV10": [-0.21, 0.1, 11.5, 11.7, 11.8], "optB88-vdW": [-0.1, 0.22, 10.3, 10.7, 11.0], "RPBE": [-0.2, 0.11, 11.4, 11.6, 11.8], "bonds_at_the_saddle": "H–H 1.38 Å", "log10_prefactor": 12.6}, {"step": "H2* → H2(g)", "times": "4", "rev-vdW-DF2": [0.61, 0.61, 8.6, 9.6, 10.3], "r²SCAN+rVV10": [0.69, 0.69, 7.7, 8.9, 9.7], "optB88-vdW": [0.55, 0.55, 9.3, 10.1, 10.7], "RPBE": [0.38, 0.38, 11.1, 11.6, 12.0], "log10_prefactor": 15.0}]}]}, "competing_reactions": {"fastest_steps_of_each_reactant_and_ligand": {"Mo(PF3)6*": [{"step": "Mo(PF3)6* → Mo(PF3)6(g)", "rev-vdW-DF2": [0.57, 0.57, 12.3, 13.1, 13.1], "r²SCAN+rVV10": [0.77, 0.77, 10.1, 11.3, 12.2], "optB88-vdW": [0.79, 0.79, 9.9, 11.1, 12.0], "RPBE": [-0.43, 0.0, 13.0, 13.1, 13.1], "log10_prefactor": 18.1}, {"step": "Mo(PF3)6* → Mo(PF3)5* + PF3*", "values": "as above"}], "SiH3CH3*": [{"step": "SiH3CH3* → SiH2CH3* + H*", "values": "as above"}, {"step": "SiH3CH3* → SiH3CH3(g)", "rev-vdW-DF2": [1.36, 1.36, 1.5, 4.0, 5.7], "r²SCAN+rVV10": [1.48, 1.48, 0.3, 3.0, 4.9], "optB88-vdW": [1.22, 1.22, 3.0, 5.3, 6.8], "RPBE": [0.53, 0.53, 10.3, 11.3, 12.0], "log10_prefactor": 16.0}, {"step": "SiH3CH3* → SiH3* + CH3*", "rev-vdW-DF2": [0.5, 1.11, -0.1, 2.0, 3.5], "r²SCAN+rVV10": [0.61, 1.2, -1.1, 1.2, 2.8], "optB88-vdW": [0.45, 1.12, -0.2, 1.9, 3.4], "RPBE": [0.59, 1.21, -1.1, 1.2, 2.7], "bonds_at_the_saddle": "C–Si 2.30 Å", "log10_prefactor": 11.8}], "PF3*": [{"step": "PF3* → PF2* + F*", "rev-vdW-DF2": [0.25, 0.76, 4.6, 6.0, 6.9], "r²SCAN+rVV10": [0.36, 0.87, 3.4, 5.0, 6.1], "optB88-vdW": [0.22, 0.76, 4.6, 6.0, 6.9], "RPBE": [0.31, 0.87, 3.5, 5.0, 6.2], "bonds_at_the_saddle": "P–F 2.05 Å", "log10_prefactor": 12.7}, {"step": "PF3* → PF3(g)", "values": "as above"}]}, "the_precursor_alone": {"about": "One dose and purge of the precursor on the clean face at 400 °C, in rev-vdW-DF2's simulation.", "gases_given_off_less_taken_up_per_nm2": {}, "left_on_each_nm2": {"Si*": 1.1}}, "by_thermodynamics": {"about": "Each reactant's most favourable overall reaction by itself or with the film, whatever its rate, among the calculated solids and this network's gases, by rev-vdW-DF2's free energy at 300 °C.", "Mo(PF3)6": {"reaction": "9/4 MoSi2(s) + Mo(PF3)6(g) → 11/4 MoP2(s) + 1/2 MoP(s) + 9/2 SiF4(g)", "electronic energy, and free energy at 200, 300 and 400 °C with each gas at 1 bar, in eV": {"rev-vdW-DF2": [-14.17, -16.69, -17.16, -17.63], "r²SCAN+rVV10": [-14.27, -16.79, -17.26, -17.73], "optB88-vdW": [-14.75, -17.27, -17.74, -18.21], "RPBE": [-13.53, -16.05, -16.52, -16.99]}, "agreement": "The functionals agree on the sign at 300 °C, where they differ by up to 1.22 eV, or 7% of its mean size."}, "SiH3CH3": {"reaction": "SiH3CH3(g) → SiC(s) + 3 H2(g)", "electronic energy, and free energy at 200, 300 and 400 °C with each gas at 1 bar, in eV": {"rev-vdW-DF2": [-0.01, -1.2, -1.38, -1.57], "r²SCAN+rVV10": [0.08, -1.11, -1.29, -1.48], "optB88-vdW": [0.03, -1.17, -1.35, -1.53], "RPBE": [0.6, -0.59, -0.77, -0.96]}, "agreement": "The functionals agree on the sign at 300 °C, where they differ by up to 0.61 eV, or 51% of its mean size."}}, "decomposition_in_the_gas": {"method": "Single points in Gaussian bases in our DFT code, on PBE0-D3(BJ) structures, for the single steps that a search with the learned potential OrbMol-v2 found likeliest. Saddles have transition-state theory's rates, and bonds that break without one a ceiling, from rejoining at every collision. The rates are for 10 Pa of the vapour in 100 Pa of N2, and are forward ones alone, so less is lost where the products rejoin. Surfaces, chains and routes of several steps aren't counted, and can be far faster. Against 5 measured rates of silanes' and aluminium alkyls' eliminations at high pressure, the rates were off by a mean factor of 18.1 in ωB97M-V, 19.8 in PBE0-D3(BJ) and 86.0 in r²SCAN-D4. As free-energy barriers, in ωB97M-V, 8 differences between them of over 0.2 eV (0.68 on average) were 29% off, and 100% had the right sign. So ωB97M-V missed our pass mark (tenfold, with differences under 50% off and 85% right in sign). No transition metal's rate was checked, nor the slowing at low pressure. These rates aren't in the simulation.", "Mo(PF3)6": {"fastest_at_400_°C": "Mo(PF3)6 → Mo(PF3)5 + PF3", "log10 of a ceiling on the calculated channels' forward rate per second at 200, 300 and 400 °C": {"ωB97M-V": [0.9, 4.5, 6.5], "PBE0-D3(BJ)": [0.1, 3.7, 6.2], "r²SCAN-D4": [0.7, 4.3, 6.5], "ωB97M(2)": [-0.1, 3.6, 6.1]}}, "SiH3CH3": {"fastest_at_400_°C": "SiH3CH3 → SiHCH3 + H2", "doubts": ["This molecule is one of the check's. At 915 °C and high pressure, ωB97M-V's rate for single molecules is 1.8 times too slow."], "log10 of the calculated channels' forward rate per second at 200, 300 and 400 °C": {"ωB97M-V": [-14.1, -9.2, -5.7], "PBE0-D3(BJ)": [-12.9, -8.2, -4.9], "r²SCAN-D4": [-12.6, -7.9, -4.7], "ωB97M(2)": [-15.1, -10.0, -6.4], "CCSD(T)": [-14.6, -9.5, -6.0]}}}}, "simulated_growth": {"about": "Simulated every 25 °C. Growth is the metal's atoms a nm² in the last cycle, and counts from 0.15. It's unlimited, as in chemical vapour deposition, if it's over 30 or if a dose of the precursor by itself still deposits over a quarter as much after 200 to 1,900 s of it, on the shared steps, which lack any traps or routes that this cycle's add. That deposit may then still be changing, by tenfold or more. What one reactant deposits otherwise is named at about that share, and etching is a net loss of the metal. Such rates assume an endless supply of gas. Self-limited growth needn't be saturated, since the cycle may clear the residues that stop a reactant by itself. A window is where growth is self-limited, the metal's share of the deposit is within 9 at.% of the film's, the precursor doesn't go on depositing with its residues, and no foreign solid is named. One is named only if it's favoured at the end of every dose (in unlimited growth, of the precursor's), among the elements and the incomplete set of compounds, nearly all binary, that were calculated. The face also has to hold over one atom a nm² of each of its foreign elements, even if only in whole ligands, so a solid may be favoured within a window too. Of several, the one that gains most for each of its atoms is named, though another may be more stable. All four functionals put every checked deposition from a halide, a carbonyl or RuO4 too far uphill, by about half of its enthalpy's mean size, so a lack of growth, or etching, may be false even where they agree.", "rev-vdW-DF2": {"outcomes": {"50 to 650 °C": "no growth of MoSi2, with solid C favoured"}, "°C": [100, 150, 200, 250, 300, 350, 400], "Mo in a cycle": [0, 0, 0, 0, 0, 0, 0], "Si in a cycle": [0, 0, 0, 0, 0, 0, 0], "Mo from the precursor alone": [0, 0, 0, 0, 0, 0, 0], "at_400_°C_where_the_cycles_give_no_growth": {"left_on_each_nm2": {"Si*": 14, "C2*": 5.7}}}, "r²SCAN+rVV10": {"outcomes": {"50 to 75 °C": "no growth of MoSi2, with solid SiC favoured", "100 to 350 °C": "no growth of MoSi2, with solid C favoured", "375 to 650 °C": "no growth of MoSi2, with solid SiC favoured"}, "°C": [100, 150, 200, 250, 300, 350, 400], "Mo in a cycle": [0, 0, 0, 0, 0, 0, 0], "Si in a cycle": [0, 0, 0, 0, 0, 0, 0], "Mo from the precursor alone": [0, 0, 0, 0, 0, 0, 0], "at_400_°C_where_the_cycles_give_no_growth": {"left_on_each_nm2": {"Si*": 14, "C2*": 5.1}}}, "optB88-vdW": {"outcomes": {"50 to 275 °C": "no growth of MoSi2, with solid C favoured", "300 to 400 °C": "no growth of MoSi2, with solid SiC favoured", "425 to 650 °C": "no growth of MoSi2, with solid C favoured"}, "°C": [100, 150, 200, 250, 300, 350, 400], "Mo in a cycle": [0, 0, 0, 0, 0, 0, 0], "Si in a cycle": [0, 0, 0, 0, 0, 0, 0], "Mo from the precursor alone": [0, 0, 0, 0, 0, 0, 0], "at_400_°C_where_the_cycles_give_no_growth": {"left_on_each_nm2": {"Si*": 14, "C2*": 5.5, "C*": 0.065}}}, "RPBE": {"outcomes": {"50 to 75 °C": "no growth of MoSi2, with solid SiC favoured", "100 to 550 °C": "no growth of MoSi2, with solid C favoured", "575 to 650 °C": "no growth of MoSi2, with solid SiC favoured"}, "°C": [100, 150, 200, 250, 300, 350, 400], "Mo in a cycle": [0, 0, 0, 0, 0, 0, 0], "Si in a cycle": [0, 0, 0, 0, 0, 0, 0], "Mo from the precursor alone": [0, 0, 0, 0, 0, 0, 0], "at_400_°C_where_the_cycles_give_no_growth": {"left_on_each_nm2": {"Si*": 14, "C2*": 4.0, "C*": 0.059}}}, "rev-vdW-DF2, if every adsorbate crowds every other": {"50 to 225 °C": "no growth of MoSi2, with solid C favoured", "250 to 375 °C": "no growth of MoSi2", "400 to 650 °C": "no growth of MoSi2, with solid C favoured"}}, "one_simulated_cycle": {"about": "Cycle 100 of rev-vdW-DF2's simulation at 400 °C, on each nm². Only the largest amounts are given.", "doses": [{"dose": "Mo(PF3)6", "gases_given_off_less_taken_up": {}, "left_after_its_purge": {"Si*": 14, "C2*": 5.7}, "change_in_solids": {}}, {"dose": "SiH3CH3", "gases_given_off_less_taken_up": {}, "left_after_its_purge": {"Si*": 14, "C2*": 5.7}, "change_in_solids": {}}]}, "simulated_window_up_to_400_°C": {"rev-vdW-DF2": "none", "r²SCAN+rVV10": "none", "optB88-vdW": "none", "RPBE": "none", "agreement": "No functional has one.", "rev-vdW-DF2, if every adsorbate crowds every other": "none"}}